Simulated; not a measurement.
{"formula": "Sc4CoBi", "space_group": "C2/c", "property": "orbital make-up of the electronic states", "method": {"name": "r²SCAN, with Löwdin's projections of the states", "program": "our DFT code", "known_error": "In our tests on 61 crystals, our DFT code and VASP agreed within 0.05 eV on a centre and 1 point on a share nine times in ten, but another choice of orbitals often changes a share by 10 to 60% of itself, and typically moves a centre by 0.1 eV, or by 0.3 for an early metal's d and 0.7 for a metal's p."}, "notes": ["Our DFT code projects the states on free atoms' orbitals, made orthogonal by Löwdin's method, and our own script averages over energy, so counts and shares are approximate.", "A shell's centre is the mean energy of the middle 80% of its filled states, over all its element's atoms, and its marks are the means around their 10% and 90% points. Its count includes its share of the bonds, so a formally empty shell has one too.", "Energies are from the Fermi level, and states are counted down to −12 eV, or −17 for Sc 3d, Bi 6s and Bi 6p. A shell may have gaps between its marks, so its centre is a mean and needn't be a level. Weight in a distant band can pull a mark far out, and the centre too.", "Densities of states are of both spins, and are converged to about 5%, except beside narrow peaks and in dips. Those at the Fermi level are averaged over about 0.1 eV, so beside a steep edge they take in its tail.", "The rest of the states lies in shells that aren't named, such as most elements' outer s, or in no orbital, as between the atoms. Most metals' empty p shells aren't projected on, so their neighbours' counts and shares take in part of that weight.", "The d shell of Sc is wide enough to take in part of the neighbours' states, so its weight in the filled states and at the Fermi level can be too high.", "These states are calculated without spin–orbit coupling, which would split Bi 6p.", "The remaining notes are on the crystal's structure and ground state.", "r²SCAN puts the magnetic metals Cr, Fe and Co too low in energy beside many of their compounds, so one that has been made can seem unstable, most of all where that element is among its competing phases."], "caution": "The crystal's structure or ground state is in some doubt; see the notes after the results.", "structure": {"cell": {"a": 8.368, "b": 12.502, "c": 5.614, "beta": 112.78}, "sites": [["Sc", "8f", 0.1063, 0.1632, 0.0664], ["Sc", "8f", 0.2298, 0.4286, 0.3554], ["Co", "4e", 0, 0.9998, 0.25], ["Bi", "4e", 0, 0.6291, 0.25]], "relaxed_in": "r²SCAN", "starting_structure": "a calculated one from the Alexandria database"}, "values": {"filled_shells": {"Sc 3d": {"electrons_per_atom": 1.9, "centre_eV": -1.48, "lower_mark_eV": -3.5, "upper_mark_eV": -0.2}, "Co 3d": {"electrons_per_atom": 7.9, "centre_eV": -2.01, "lower_mark_eV": -2.6, "upper_mark_eV": -1.3}, "Bi 6s": {"electrons_per_atom": 1.7, "centre_eV": -11.58, "lower_mark_eV": -11.8, "upper_mark_eV": -9.7}, "Bi 6p": {"electrons_per_atom": 4.1, "centre_eV": -3.23, "lower_mark_eV": -4.5, "upper_mark_eV": -1.5}}, "states_at_the_fermi_level_per_eV_per_atom": 0.49, "mean_states_per_eV_per_atom_in_ranges_from_the_fermi_level": {"−1.5 to 0 eV": 0.77, "−0.3 to 0 eV": 0.87, "0 to 0.3 eV": 0.67, "0 to 1.5 eV": 1.23}, "shares_at_the_fermi_level_percent": {"Sc 3d": 73, "Co 3d": 5, "Bi 6p": 2, "the rest": 20}, "states_at_the_fermi_level_per_eV_per_atom_of_its_element": {"Sc 3d": 0.54, "Co 3d": 0.15, "Bi 6s": 0.007, "Bi 6p": 0.054}}, "ground_state": {"method": "r²SCAN", "program": "our DFT code", "energy_above_hull_meV_per_atom": 40, "magnetic_order": "ferromagnetic", "kind_of_order_is_decided_in_this_method": false}, "notes_on_the_results": {"notes": ["Within 1.5 eV of the Fermi level the density of states, per eV and atom and averaged over about 0.1 eV, is highest (1.80) at +0.85 eV. Within 1.5 eV of the Fermi level it is lowest (0.49) at the Fermi level.", "The remaining notes are on the crystal's structure and ground state.", "The magnetic order is undecided, since the lowest states are too close to rank with confidence. DFT often gives a metal weak moments that the real one lacks, so this one's may not be real."]}, "run_times": {"this_property": ["Our DFT code, r²SCAN single point with density of states, 2 runs (12 atoms, 1,300-point k-mesh for the density of states, spin-polarised): 3.6 min (252 k-points) and 6.0 min (704 k-points) on 16 vCPUs (AMD EPYC)."]}}